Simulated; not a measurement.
{"material": "amorphous SiO₂/largely crystalline HfO₂ with an oxide layer of 50% Pr and 50% Ti, at 3.6×10¹⁴ cations/cm²", "family": "thinner and thicker dipole layers between amorphous silica and largely crystalline hafnia", "design": {"dopant": "Pr", "codopant": "Ti", "share": 50, "cations": 4}, "added_cations_1e14_per_cm2": {"Pr": 1.81, "Ti": 1.81}, "method": "Learned potentials made this structure. NEP89 quenched the two films, and PET-MAD relaxed them, and then, with every mass set to 25 u, melted the middle of the stack at 5000 K, held it at 3200 K for 4.5 ps, cooled it to 1400 K in 9 ps and then to 100 K, and relaxed it. r²SCAN in our DFT code at 500 eV (PAW, Γ point, dipole correction) then relaxed it for up to 12 steps, towards 0.12 eV/Å. Atoms tagged 0 stayed where the potentials put them, and those tagged 2 moved as one body. The undoped stacks' and crystalline oxides' values were calculated beforehand in our DFT code, with the same PAW files. A threshold shift is the vacuum step of a blank, which is the same stack with a layer of HfO₂, less this stack's. The learned potential is poor for open 4f shells, so it melted La in place of Pr, and only the DFT relaxation tells the two apart. There Pr is trivalent, with its 4f electrons held in the core, so their levels are left out of the gap. The blank's layer has as many cations as this one. What HSE06 adds to the blank is taken from a blank with eight. No cell was tested for whether bonds still join the silica to the hafnia.", "check_against_measurements": "At this dose the method failed its check. With La, Al and Y, mean shifts from the blank were 0.165 V off, where predicting no shift gives 0.166, though the three came out in the measured order. From the stack with no layer, which wasn't the check's zero, they were 0.05 V off. The measured values were interpolated or scaled from other doses, and the other elements and quantities are unchecked at this one. No measured shift was compared for Pr. Measured with Ti alone, in other stacks: about +0.25 V for 1 nm of its oxide (Maeng et al., Applied Physics Letters 96, 082905, 2010).", "limits": "There is no silicon channel, gate metal or fixed charge, and the layer was put at the interface by hand. The potentials have no explicit long-range electrostatics. PET-MAD's energies favour large dipoles more than r²SCAN's do, so it probably exaggerates differences between layers. The slab's free faces can set its gap. The melt's height is fixed by an assumed volume for each oxide, which the added thickness mostly repeats.", "note": "This is one small glass. Its step scatters from glass to glass by 0.6 to 1.2 V, depending on the layer, so only the mean of many is a prediction. A state's shares are as our DFT code divides it among the atoms, and another division would give other shares.", "caution": "Some of these results are doubtful; see the notes after them.", "zero_of_the_shifts": "The blank only adds HfO₂ to HfO₂, which should shift nothing, yet its vacuum step lies 0.21 ± 0.05 V from that of the stack with no layer, for an unknown cause. So the zero of these shifts is unsure by about that much, and those from the blank were mostly more negative than the measured ones.", "threshold_shift_of_all_cells_V": {"mean": -0.266, "standard_error": 0.067, "cells": 128, "mean_from_the_stack_with_no_layer": -0.053}, "r2SCAN": {"vacuum_step_hafnia_less_silica_eV": -1.193, "slab_gap_eV": 3.482, "highest_filled_state_shares": {"O": 0.96, "Si": 0.02, "Hf": 0.01, "Ti": 0.01, "Pr": 0.0}, "lowest_empty_state_shares": {"O": 0.19, "Si": 0.01, "Hf": 0.04, "Ti": 0.77, "Pr": 0.0}, "threshold_shift_V": -0.195, "largest_force_left_eV_per_angstrom": 1.151, "dopants": {"Pr": {"effective_coordination_number": 6.29, "oxygen_bond_angstrom": 2.423, "share_of_its_oxygens_on_Si": 0.67, "share_of_its_oxygens_on_Hf": 0.53}, "Ti": {"effective_coordination_number": 4.12, "oxygen_bond_angstrom": 1.905, "share_of_its_oxygens_on_Si": 0.5, "share_of_its_oxygens_on_Hf": 0.6}}, "Si_O_Si_bridges": 42, "oxygens_on_one_Si": 12, "O_O_bonds": 0}, "structure_from_the_learned_potentials": {"cell_angstrom": [10.5, 10.5, 28.0], "elements": "O O Si O Si O O O O O Si Si O O O O O O O Si O O Si O O O O O Si O O O O Si O Si O Si O O Si O O O Si O O O Si O Si Si Si Si Si O O O O O O O O O Si Si Si Si O Si O Si O O O Hf O O O O O O O Hf Hf O O O O O Hf Hf O O O O O O Hf Hf O O Hf O Hf O O Hf Hf O Hf Hf O O Hf O Hf O O Hf O O O O O O Hf O Hf O O Hf O O O Hf O Hf Hf O O Hf Hf O O Ti O O O O O Ti Pr O Pr", "tags": "11101100100001111100010011001010101110101001101101000000001100000111111121221212111222211121221111211111122112211222122221212222112211121122211211111111111", "positions_angstrom": [[2.301, 3.127, 12.137], [10.238, 4.738, 9.613], [2.472, 0.129, 9.505], [2.556, 7.418, 8.784], [1.997, 1.532, 12.253], [8.221, 1.309, 13.233], [2.048, 0.667, 7.957], [3.734, 3.728, 6.024], [1.327, 9.58, 9.922], [0.396, 8.59, 7.74], [4.088, 7.032, 8.434], [5.14, 9.681, 6.905], [4.251, 5.845, 7.346], [2.555, 0.645, 13.53], [4.311, 8.714, 12.03], [4.544, 4.13, 11.07], [0.191, 7.34, 9.998], [0.445, 5.565, 11.947], [7.866, 5.01, 7.634], [4.957, 4.532, 6.708], [5.914, 10.472, 8.106], [8.288, 10.457, 9.299], [1.022, 4.642, 8.597], [4.654, 8.32, 7.644], [6.911, 1.404, 10.92], [6.31, 9.021, 10.273], [7.579, 8.41, 7.935], [7.849, 2.363, 8.374], [6.765, 1.004, 12.493], [9.134, 9.117, 5.863], [8.613, 3.591, 14.597], [1.551, 3.405, 7.685], [6.96, 4.274, 9.988], [1.189, 8.236, 9.088], [4.305, 9.579, 14.551], [10.03, 6.048, 10.647], [1.134, 6.997, 14.164], [7.139, 3.821, 8.454], [2.826, 5.522, 12.539], [9.204, 5.132, 5.492], [2.96, 4.393, 11.31], [6.347, 9.361, 5.829], [3.873, 10.435, 6.232], [2.249, 4.708, 9.827], [5.231, 9.012, 13.333], [7.524, 7.031, 5.748], [5.99, 6.201, 11.798], [0.393, 1.367, 12.483], [2.306, 0.413, 6.374], [3.852, 9.769, 9.672], [7.704, 5.474, 6.086], [7.001, 9.549, 8.93], [0.225, 5.644, 5.879], [2.143, 3.384, 6.144], [7.676, 8.526, 6.31], [5.615, 3.677, 7.925], [6.231, 4.824, 5.679], [2.024, 1.841, 5.64], [4.694, 7.115, 9.907], [9.382, 2.163, 10.48], [0.423, 7.21, 5.423], [0.58, 5.734, 7.473], [1.295, 9.807, 5.708], [1.266, 4.502, 5.314], [0.193, 8.676, 6.148], [1.368, 5.659, 13.29], [6.067, 4.673, 11.265], [8.148, 1.498, 9.772], [5.705, 1.903, 13.298], [3.094, 0.093, 15.014], [2.482, 1.149, 10.744], [4.753, 8.661, 10.484], [9.193, 6.93, 20.851], [8.411, 6.723, 14.174], [7.444, 9.683, 22.624], [5.696, 8.394, 22.245], [0.479, 8.515, 18.682], [2.198, 4.41, 20.661], [5.798, 5.63, 17.049], [3.947, 2.0, 22.683], [3.493, 1.414, 15.845], [1.529, 3.395, 17.134], [4.029, 5.645, 19.113], [9.2, 3.152, 22.249], [0.445, 0.566, 21.15], [5.701, 4.402, 20.664], [0.449, 2.001, 22.678], [7.203, 0.299, 18.965], [6.545, 2.165, 16.179], [3.897, 3.284, 18.289], [9.194, 8.395, 22.243], [9.147, 9.216, 18.454], [3.941, 9.685, 22.619], [7.445, 7.243, 22.671], [2.359, 6.152, 16.882], [4.016, 0.351, 18.792], [0.001, 1.703, 15.18], [7.272, 3.166, 18.736], [7.445, 5.811, 21.144], [7.828, 1.603, 17.533], [9.039, 0.083, 17.108], [3.906, 8.29, 18.334], [5.61, 9.321, 18.573], [9.044, 5.263, 16.786], [2.183, 9.382, 18.392], [3.942, 7.245, 22.67], [3.945, 4.44, 22.616], [2.256, 4.914, 18.331], [10.271, 3.62, 15.762], [0.441, 9.686, 22.615], [3.944, 5.814, 21.144], [6.648, 3.206, 14.497], [9.503, 2.75, 17.526], [7.449, 1.998, 22.686], [3.946, 0.566, 21.157], [0.447, 4.441, 22.612], [9.891, 7.676, 14.939], [5.699, 9.653, 20.666], [2.196, 6.933, 20.847], [5.7, 3.149, 22.251], [2.198, 1.681, 20.862], [6.988, 4.087, 12.514], [5.695, 6.927, 20.854], [1.334, 0.704, 18.524], [2.193, 9.656, 20.661], [9.198, 4.406, 20.661], [2.198, 3.152, 22.247], [5.698, 1.678, 20.869], [2.764, 1.805, 17.625], [5.886, 5.057, 14.578], [9.196, 1.681, 20.865], [7.447, 0.564, 21.158], [0.385, 5.344, 19.028], [9.105, 7.924, 16.773], [2.37, 9.65, 16.193], [2.194, 8.397, 22.24], [7.433, 8.18, 18.862], [5.583, 4.362, 18.57], [0.444, 5.816, 21.139], [7.45, 4.439, 22.619], [9.189, 9.656, 20.664], [9.085, 4.386, 18.585], [7.419, 6.841, 17.303], [0.446, 7.245, 22.666], [5.77, 7.646, 14.001], [6.776, 6.158, 13.438], [0.794, 4.448, 14.223], [6.437, 9.958, 12.851], [6.074, 8.366, 16.82], [9.903, 9.442, 14.156], [8.613, 5.92, 11.295], [9.875, 0.71, 13.87], [9.332, 3.623, 12.13], [7.48, 5.651, 19.008], [4.122, 7.221, 16.063]]}, "structure_after_r2SCAN": {"cell_angstrom": [10.5, 10.5, 28.0], "elements": "O O Si O Si O O O O O Si Si O O O O O O O Si O O Si O O O O O Si O O O O Si O Si O Si O O Si O O O Si O O O Si O Si Si Si Si Si O O O O O O O O O Si Si Si Si O Si O Si O O O Hf O O O O O O O Hf Hf O O O O O Hf Hf O O O O O O Hf Hf O O Hf O Hf O O Hf Hf O Hf Hf O O Hf O Hf O O Hf O O O O O O Hf O Hf O O Hf O O O Hf O Hf Hf O O Hf Hf O O Ti O O O O O Ti Pr O Pr", "tags": "11101100100001111100010011001010101110101001101101000000001100000111111121221212111222211121221111211111122112211222122221212222112211121122211211111111111", "positions_angstrom": [[2.594, 3.381, 11.885], [10.271, 4.798, 9.724], [2.444, 0.155, 9.498], [2.556, 7.418, 8.784], [2.155, 1.841, 12.133], [8.578, 1.516, 13.428], [2.048, 0.667, 7.957], [3.734, 3.728, 6.024], [1.33, 9.581, 9.922], [0.396, 8.59, 7.74], [4.088, 7.032, 8.434], [5.14, 9.681, 6.905], [4.251, 5.845, 7.346], [3.05, 1.031, 13.23], [4.55, 8.806, 12.064], [4.832, 4.254, 10.873], [0.238, 7.34, 10.055], [0.653, 5.381, 11.961], [7.866, 5.01, 7.634], [4.957, 4.532, 6.708], [5.914, 10.472, 8.106], [8.333, 10.405, 9.224], [1.022, 4.642, 8.597], [4.654, 8.32, 7.644], [7.55, 1.571, 11.003], [6.326, 9.002, 10.246], [7.579, 8.41, 7.935], [7.849, 2.363, 8.374], [7.254, 1.052, 12.526], [9.134, 9.117, 5.863], [9.338, 3.421, 14.92], [1.551, 3.405, 7.685], [7.226, 4.417, 9.952], [1.189, 8.236, 9.088], [4.855, 10.093, 14.277], [10.149, 6.096, 10.848], [1.464, 7.389, 13.523], [7.139, 3.821, 8.454], [3.112, 5.92, 11.947], [9.204, 5.132, 5.492], [3.246, 4.582, 11.016], [6.347, 9.361, 5.829], [3.873, 10.435, 6.232], [2.385, 4.796, 9.609], [5.668, 9.196, 13.173], [7.524, 7.031, 5.748], [6.281, 6.177, 11.943], [0.627, 1.792, 12.716], [2.306, 0.413, 6.374], [3.839, 9.805, 9.724], [7.704, 5.474, 6.086], [7.001, 9.549, 8.93], [0.225, 5.644, 5.879], [2.143, 3.384, 6.144], [7.676, 8.526, 6.31], [5.615, 3.677, 7.925], [6.231, 4.824, 5.679], [2.024, 1.841, 5.64], [4.702, 7.121, 9.915], [9.927, 1.961, 9.976], [0.423, 7.21, 5.423], [0.58, 5.734, 7.473], [1.295, 9.807, 5.708], [1.266, 4.502, 5.314], [0.193, 8.676, 6.148], [1.831, 5.958, 12.951], [6.358, 4.701, 11.296], [8.464, 1.454, 9.606], [6.094, 1.856, 13.298], [3.733, 0.752, 14.678], [2.368, 1.302, 10.604], [4.761, 8.676, 10.473], [10.008, 8.277, 20.321], [8.704, 7.74, 14.583], [8.259, 11.03, 22.095], [6.511, 9.741, 21.715], [1.22, 9.731, 18.421], [3.013, 5.757, 20.132], [6.463, 6.954, 16.511], [4.762, 3.347, 22.154], [4.259, 2.126, 15.358], [2.435, 4.406, 16.827], [4.73, 6.977, 18.516], [10.015, 4.498, 21.72], [1.26, 1.913, 20.621], [6.516, 5.749, 20.135], [1.264, 3.347, 22.148], [8.268, 1.619, 18.534], [6.929, 2.444, 16.146], [4.805, 4.542, 17.683], [10.009, 9.742, 21.714], [9.883, 10.365, 18.058], [4.756, 11.031, 22.089], [8.26, 8.59, 22.142], [2.775, 7.253, 16.394], [4.901, 1.759, 18.404], [1.291, 2.212, 15.2], [8.026, 4.576, 17.854], [8.26, 7.158, 20.615], [8.742, 2.829, 17.02], [9.645, 1.017, 16.398], [4.809, 9.685, 18.032], [6.454, 10.87, 17.96], [10.429, 6.12, 16.027], [2.911, 10.546, 18.053], [4.758, 8.592, 22.141], [4.76, 5.787, 22.087], [3.009, 6.038, 17.882], [11.323, 4.1, 15.593], [1.256, 11.033, 22.086], [4.759, 7.16, 20.615], [7.292, 3.16, 14.331], [10.497, 3.864, 17.526], [8.264, 3.345, 22.156], [4.761, 1.913, 20.627], [1.262, 5.788, 22.083], [10.72, 7.909, 15.034], [6.514, 11.0, 20.137], [3.011, 8.28, 20.317], [6.515, 4.496, 21.722], [3.013, 3.028, 20.333], [7.335, 3.877, 12.332], [6.51, 8.274, 20.325], [2.244, 1.897, 17.99], [3.008, 11.003, 20.131], [10.013, 5.752, 20.132], [3.013, 4.499, 21.717], [6.514, 3.024, 20.34], [3.769, 2.9, 17.113], [7.118, 5.218, 14.478], [10.011, 3.028, 20.336], [8.262, 1.91, 20.628], [1.189, 6.634, 18.54], [10.01, 8.716, 16.793], [3.069, 10.418, 15.936], [3.009, 9.744, 21.711], [8.048, 9.562, 18.311], [6.38, 5.7, 18.038], [1.26, 7.162, 20.61], [8.265, 5.786, 22.09], [10.004, 11.003, 20.135], [9.91, 5.786, 17.971], [7.953, 8.313, 16.606], [1.261, 8.592, 22.137], [6.12, 7.864, 13.96], [7.448, 6.542, 13.353], [1.907, 4.909, 14.157], [6.952, 9.969, 12.587], [6.772, 9.816, 16.211], [10.831, 9.941, 14.55], [8.86, 6.22, 11.791], [10.406, 1.158, 14.521], [9.638, 3.268, 11.713], [8.27, 7.009, 18.376], [4.641, 8.45, 16.043]]}, "notes_on_the_results": {"known_limit": "Where our DFT code holds a lanthanide's 4f shell in the core, it uses pslibrary's PAW files with an added f projector. That projector was set by agreement with VASP, so a repeat in VASP isn't wholly independent. "}, "run_times": ["melt and quench of 2 cells with the learned potential PET-MAD, 64 runs (155 atoms): 2,982 to 7,378 s each on 4 vCPUs (AMD EPYC, Intel Xeon).", "r²SCAN relaxation in our DFT code, 128 runs (155 atoms): 131 to 1,157 s each on 16 vCPUs (AMD EPYC, Intel Xeon).", "HSE06 single point in our DFT code, 4 runs (155 atoms): 582 to 663 s each on 16 vCPUs (AMD EPYC)."]}